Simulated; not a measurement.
{"formula": "Pd2Au3In2", "space_group": "C2/m", "property": "optical response and colour of a metal", "method": {"name": "r²SCAN", "program": "dft", "known_error": "In our tests on 21 metals, its reflectance near 633 nm missed the measured one by 4 percentage points in the median, but by 19 to 28 in copper, TiN and AuAl₂, and in an earlier test by 38 in VN."}, "notes": ["The spectrum is that of independent particles, without local fields or spin–orbit coupling. The free electrons' damping isn't calculated, but taken as 0.1 eV. The transitions between bands are smeared by 0.1 eV, and their lifetimes, which would smooth peaks and dips, are left out.", "A reflectance is a flat surface's at normal incidence, and the colour is that of its mirror reflection in daylight. They and ε are means over polarisations. The film is free-standing and has that mean ε, and the sunlight is AM1.5G. The sphere is far smaller than the wavelength, and a value for a range is a mean over photon energy.", "r²SCAN puts the filled d bands of Au too high, so any transitions from them begin too low, in a true metal by some tenths of an eV.", "The lowest plasmon is taken as the first energy at which ε₁ rises through zero with an ε₂ under 2, or under 5 if that zero is sharp."], "values": {"unscreened_plasma_energy_of_free_electrons_eV": 7.1, "least_unscreened_plasma_energy_over_polarisations_eV": 6.44, "polarisation_of_plasmon_and_onset": "in the direction in which the crystal conducts best", "lowest_plasmon_eV": null, "interband_onset_eV": null, "reflectance_percent": {"450 nm": 50, "550 nm": 54, "633 nm": 65, "650 nm": 68}, "permittivity_at_633_nm": {"ε1": -8.2, "ε2": 9.0}, "interband_ε2": {"0.5 eV": 65, "0.75 eV": 27, "1 eV": 22, "1.25 eV": 16, "1.5 eV": 12, "2 eV": 8.5, "3 eV": 9.1, "5 eV": 6.3}, "plasmonic_quality_−ε1/ε2_at_633_nm": 0.91, "colour_CIELAB": {"L*": 79, "a*": 5, "b*": 6, "C*": 8}, "sunlight_absorbed_by_an_opaque_piece_percent": 29, "daylight_through_a_10_nm_film_percent": 39, "width_of_hyperbolic_range_eV": 0.0, "absorption_of_a_small_sphere_in_water_um2_per_um3": {"400 to 700 nm": 25, "700 to 1350 nm": 3.4}, "mean_interband_ε2_from_800_to_2500_nm": 24}, "structure": {"cell": {"a": 9.021, "b": 4.144, "c": 6.71, "beta": 100.28}, "sites": [["Pd", "4i", 0.4161, 0, 0.2596], ["Au", "2a", 0, 0, 0], ["Au", "4i", 0.1355, 0, 0.4339], ["In", "4i", 0.2915, 0, 0.8335]], "relaxed_in": "r²SCAN", "starting_structure": "a calculated one from the Alexandria database"}, "ground_state": {"method": "r²SCAN", "program": "dft", "energy_above_hull_meV_per_atom": 38, "magnetic_order": "none"}, "notes_on_the_results": {"notes": ["The free electrons' plasma energy is 7.10 eV (8.0 at 23° from a, 6.7 along b and 6.4 at 13° from c). The plasmon is given for light polarised in the direction in which the crystal conducts best. That polarisation's ε₁ first rises through zero at 9.24 eV, but with an ε₂ of 2.6 that is too damped to count as a plasmon. With such a loss a zero counts only if its width is under a fifth of its energy, and this one's width is more than that energy. That polarisation has no plasmon up to 24 eV.", "For light polarised in the direction in which the crystal conducts best, the ε₂ of the transitions between bands is already over 1 at 0.3 eV, the lowest energy that is looked at, so no onset is given.", "The absorption of a small sphere of it in water has no strong, clear peak between 0.5 and 5 eV, but rises to 70 μm² per μm³ by 5 eV. The sphere's plasmon needs ε₁ near −3.5 and a small ε₂.", "The remaining notes are on the crystal's structure and ground state.", "Another structure of this formula, one from Alexandria in space group C2/m too but with its atoms arranged differently, lies 21 meV per atom below the crystal."]}, "run_times": {"this_property": ["r²SCAN single point with independent-particle optics (7 atoms, 576 k-points, 108 bands, k·p interpolation between the k-points): 3.7 min on 4 vCPUs (Intel Xeon)."]}}